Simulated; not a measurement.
{"property": "cleavage", "host": "RuSi", "host_structure": "B2", "plane": "(1 1 0)", "series": ["The cleavage of B2 RuSi", "The cleavage of B2 crystals on (1 1 0)"], "definition": "The work of separation is the energy to part the crystal at a cut, per unit area, and so is the sum of the two new faces' energies. The rigid one moves the two sides apart with no atom relaxed, and the traction is its slope with the opening. The cut is the one with the lowest relaxed work that was found in the plane's own cell, and the lowest work also counts any wider cell that was searched. Griffith's toughness is the stress intensity at which a sharp mode-I crack on this plane releases the lowest work, by anisotropic elasticity in plane strain. It is given as a range over the directions of the crack's front. It leaves out lattice trapping and plastic flow, so a ductile metal's real toughness is far higher. The z axis is the plane's normal, so a slab's upper face is (1 1 0).", "method": "r²SCAN in VASP 6.6.1 (a patched build), on 16 atoms that are 16.5 Å thick, in a cell of 2.91 × 4.12 Å, with about 12.5 Å of vacuum once they're apart. The learned potential PET-MAD ranked 2 cuts of the plane's own cell, and searched the lowest for other forms, in 34 relaxations from shakes and bursts of heat. It searched 3 doubled cells and the 2×2 one likewise, for reconstructions and stepped cuts, in 514 more. r²SCAN then relaxed the starts that are listed, and every value and structure here is DFT's. No atom was added or removed, and a reconstruction of a longer period would be missed. Proposed forms in which a layer peels off were left out, since in a metastable crystal they begin another phase. So were clean faces on which the search's heat or hard shakes had put an atom on another element's site, or sunk one metal below another, which takes diffusion. The slab's middle, with 4 of its atoms, was held as in the crystal. The rest was relaxed on 64 k-points, and the energy is on 180 k-points, with Methfessel–Paxton smearing of 0.2 eV and, where its faces differ, a dipole correction. A relaxation had that only if the slab has a gap and its two vacuum levels differ by over 1 eV. The closed cell has the same points in the plane, and its cut was opened by lengthening its third vector, with fewer points along that as it opens, which can move the curve's tail by up to 3% of the work. All values are from plane waves to 600 eV and the PAW datasets Ru_sv_GW and Si. Stresses were corrected for the basis's Pulay stress. Moments, parallel on each face, were tried on any d elements among the atoms that lose bonds. A magnetic state is given if it's over 4 meV lower, so where moments are just setting in, a traction can be too high by a few per cent of the peak. PBEsol, RPBE and r²SCAN+rVV10 repeated the key energies, and the traction at r²SCAN's peak, as single points on its structures, strained to their own lattices, but for r²SCAN+rVV10, which is on r²SCAN's. The other functionals had the starting moments of r²SCAN's magnetic states, and tried no others. Bader's charges are from critic2. Neighbours are listed out to 3.08 Å, or to 1.22 times the nearest one's distance if that is more, and gaps are those on the k-mesh. There is no spin–orbit coupling, zero-point motion or temperature.", "known_errors": "The main method missed its check against published measurements, most of them taken from abstracts or at second hand: Griffith's toughness was off by 64% (1.3 MPa√m) at the median of 12 measured planes of metallic crystals, and too low in 9, as plastic flow adds to the real one, and the order was right in 60% of the pairs whose measurements differ by over 30%. The plane of lowest toughness was one that is seen to cleave most readily in 36 of 47 crystals. In a sample of planes, a finer k-mesh or a thicker slab moved the work by under 1%, but by 3% where a face reconstructs deeply. Single points in a second code, our DFT code, on the same structures gave most works within 2%, and all within about 4%. With dispersion a slab still attracts its images: twice the vacuum raised such functionals' works by up to 0.013 J/m², which is 3% of a layered crystal's. A harder search of the wider cells was then added wherever a wider form competes, except in metallic elements, but such a plane may have a still lower one. The traction is that of the cut of the lowest rigid work, and on the learned potential another cut's peak is over 10% lower in 4% of planes.", "rigid_work_of_separation_J_per_m2": {"r2SCAN": 3.68, "PBEsol": 4.13, "RPBE": 3.14, "r2SCAN+rVV10": 4.36}, "relaxed_work_of_separation_J_per_m2": {"r2SCAN": 3.34, "PBEsol": 3.81, "RPBE": 2.87, "r2SCAN+rVV10": 4.01}, "agreement_on_the_lowest_work": "The methods span 1.14 J/m², or 33% of their mean size.", "peak_traction_GPa": {"r2SCAN": 31.0, "PBEsol": 32.3, "RPBE": 27.4, "r2SCAN+rVV10": 32.6}, "agreement_on_the_traction": "The methods span 5.2 GPa, or 17% of their mean size.", "opening_at_the_peak_r2SCAN_ang": 0.37, "Griffith_toughness_r2SCAN_MPa_sqrt_m": [1.01, 1.08], "stiffness_along_the_normal_r2SCAN_GPa": 419, "cut": {"bonds_broken_in_the_cell": "4 Ru–Si of 2.52 Å, 2 Ru–Ru of 2.91 Å, 2 Si–Si of 2.91 Å", "outermost_atoms": "1 Ru + 1 Si on both faces", "gap_between_its_atomic_planes_ang": 2.06, "bonds_broken_per_nm2": 66.7, "rigid_work_per_broken_bond_r2SCAN_eV": 0.34}, "perfect_crystal_r2SCAN": {"space_group": "Pm-3m (221)", "conventional_cell_to_which_the_indices_refer": {"a_ang": 2.913}, "atoms": [{"element": "Ru", "neighbours_ang": "8 Si at 2.523, 6 Ru at 2.913", "bader_charge_e": -0.82}, {"element": "Si", "neighbours_ang": "8 Ru at 2.523, 6 Si at 2.913", "bader_charge_e": 0.82}]}, "rigid_opening_r2SCAN": {"columns": ["opening_ang", "energy_J_per_m2", "traction_GPa"], "rows": ["0 | 0.0 | -0.14", "0.15 | 0.166 | 20.2", "0.3 | 0.551 | 29.9", "0.37 | 0.765 | 31.0", "0.45 | 1.011 | 30.1", "0.6 | 1.435 | 26.2", "0.8 | 1.907 | 21.3", "1.05 | 2.379 | 16.7", "1.4 | 2.869 | 11.8", "1.9 | 3.296 | 5.48", "2.6 | 3.526 | 1.96", "3.6 | 3.636 | 0.63", "apart | 3.679 | –"]}, "starts_on_the_coarser_mesh_r2SCAN": [{"start": "the rigid cut", "work_J_per_m2": 3.34, "ended": "as the one given"}, {"start": "a shake of the best", "work_J_per_m2": 3.34}], "relaxed_slab_r2SCAN": {"work_function_eV": 4.98, "outermost_atoms_of_either_face": [{"element": "Si", "depth_ang": 0.0, "moved_outwards_ang": 0.06, "moved_sideways_ang": 0.0, "neighbours_ang": "4 Ru at 2.527, 2 Ru at 2.617, 4 Si at 2.915", "bader_charge_e": 0.47}, {"element": "Ru", "depth_ang": 0.15, "moved_outwards_ang": -0.09, "moved_sideways_ang": 0.0, "neighbours_ang": "2 Si at 2.410, 4 Si at 2.527, 2 Ru at 2.891, 2 Ru at 2.913", "bader_charge_e": -0.75}, {"element": "Si", "depth_ang": 2.07, "moved_outwards_ang": 0.05, "moved_sideways_ang": 0.0, "neighbours_ang": "2 Ru at 2.410, 4 Ru at 2.525, 2 Ru at 2.582, 4 Si at 2.915, 2 Si at 2.943", "bader_charge_e": 1.0}, {"element": "Ru", "depth_ang": 2.17, "moved_outwards_ang": -0.05, "moved_sideways_ang": 0.0, "neighbours_ang": "2 Si at 2.469, 4 Si at 2.525, 2 Si at 2.617, 4 Ru at 2.889, 2 Ru at 2.913", "bader_charge_e": -0.83}], "structure": {"cell_ang": [[2.913, 0.0, 0.0], [0.0, 4.12, 0.0], [0.0, 0.0, 26.9]], "atoms_ang": ["Ru 0.000 2.060 6.337", "Si -1.457 0.000 6.190", "Ru 0.000 4.120 8.365", "Si -1.457 2.060 8.256", "Ru 0.000 6.180 10.388", "Si -1.457 4.120 10.358", "Ru 0.000 8.240 12.430", "Si -1.457 6.180 12.430", "Ru 0.000 10.300 14.490", "Si -1.457 8.240 14.490", "Ru 0.000 12.360 16.531", "Si -1.457 10.300 16.561", "Ru 0.000 14.419 18.555", "Si -1.457 12.360 18.663", "Ru 0.000 16.479 20.583", "Si -1.457 14.419 20.729"]}}, "run_times": ["r²SCAN relaxation of the crystal, in VASP (2 atoms): 210 s on 16 vCPUs (AMD EPYC).", "a search of cuts and their faces on the learned potential PET-MAD (16 atoms): 75 s on 16 vCPUs (Intel Xeon).", "r²SCAN relaxation of a slab, in VASP (16 atoms): 948 s on 16 vCPUs (AMD EPYC).", "r²SCAN trial of moments, in VASP (16 atoms): 1,220 s on 16 vCPUs (AMD EPYC).", "r²SCAN relaxation of a slab, from a shake, in VASP (16 atoms): 1,648 s on 16 vCPUs (AMD EPYC).", "r²SCAN single point of the closed cell, in VASP (16 atoms): 497 s on 16 vCPUs (Intel Xeon).", "r²SCAN single point of a slab, in VASP, 2 runs (16 atoms): 677 to 1,075 s each on 16 vCPUs (AMD EPYC).", "r²SCAN single point of a partly opened cut, in VASP, 11 runs (16 atoms): 434 to 812 s each on 16 vCPUs (AMD EPYC).", "PBEsol relaxation of the crystal, in VASP (2 atoms): 18 s on 16 vCPUs (AMD EPYC).", "PBEsol single point of the closed cell, in VASP (16 atoms): 216 s on 16 vCPUs (Intel Xeon).", "PBEsol single point of a slab, in VASP, 2 runs (16 atoms): 306 to 319 s each on 16 vCPUs (AMD EPYC).", "PBEsol single point of a partly opened cut, in VASP (16 atoms): 316 s on 16 vCPUs (AMD EPYC).", "RPBE relaxation of the crystal, in VASP (2 atoms): 32 s on 16 vCPUs (AMD EPYC).", "RPBE single point of the closed cell, in VASP (16 atoms): 240 s on 16 vCPUs (Intel Xeon).", "RPBE single point of a slab, in VASP, 2 runs (16 atoms): 276 to 325 s each on 16 vCPUs (AMD EPYC, Intel Xeon).", "RPBE single point of a partly opened cut, in VASP (16 atoms): 233 s on 16 vCPUs (Intel Xeon).", "r²SCAN+rVV10 single point of the closed cell, in VASP (16 atoms): 592 s on 16 vCPUs (AMD EPYC).", "r²SCAN+rVV10 single point of a slab, in VASP, 2 runs (16 atoms): 703 to 818 s each on 16 vCPUs (AMD EPYC).", "r²SCAN+rVV10 single point of a partly opened cut, in VASP (16 atoms): 772 s on 16 vCPUs (Intel Xeon).", "a search of faces in a wider cell on the learned potential PET-MAD, 4 runs (32 to 64 atoms): 240 to 981 s each on 16 vCPUs (AMD EPYC, Intel Xeon).", "r²SCAN phonons and stiffness of the unstrained crystal, in VASP (32 atoms): 1,200 s on 32 vCPUs (AMD EPYC)."]}